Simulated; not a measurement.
{"formula": "RbTbSe2", "space_group": "R-3m", "property": "relaxed structure and ground state", "method": {"name": "r²SCAN0", "program": "our DFT code", "in_general": "The crystal is relaxed with density functional theory in our DFT code, a plane-wave PAW code, using r²SCAN0, a hybrid of r²SCAN with a quarter of exact exchange, with spin. DFT starts from a learned potential's guess (PET-MAD or PET-OMat) where that lies near the starting structure, and from the starting structure too where the guess goes far. A few collinear magnetic orders are tried wherever a moment survives, and the relaxation keeps the starting symmetry unless such an order lowers it. All this is at 0 K, for perfectly ordered crystals, without zero-point energy, spin–orbit coupling, a Hubbard U or long-range dispersion forces. Here r²SCAN relaxes each crystal first and searches its magnetic orders. r²SCAN0 then relaxes it again on a coarser k-mesh, and its energy is corrected to the usual mesh by the change that r²SCAN shows between the two. In HSE06, where we tested it, that leaves an error of about 2 meV per atom in an insulator, and up to 20 in a metal. Where both functionals give a crystal no moments and a gap of over 0.15 eV, and r²SCAN shows that the coarser mesh displaces its structure, that is corrected in the same way.", "caveats": ["Holding 4f in the core can leave false steps in formation energy against La and Lu, which keep it in the valence. We haven't measured them in r²SCAN0. A frozen 4f shell overstates the lanthanides' contraction. In our r²SCAN tests against measured cells, insulators' volumes were typically 2% too large with Pr or Nd and 1 to 2% too small with Dy to Tm, against 0.5% too large with Y, La or Lu.", "Our PAW files hold the 4f electrons of Tb in the core, as those of a trivalent ion, so its 4f moments and levels are left out unless a method treats that shell by name."]}, "notes": ["Tb is calculated as trivalent, with its 4f electrons held in the core, so their moment and levels are left out. Its PAW file is pslibrary's, regenerated by Quantum ESPRESSO 7.5's atomic code with an added f projector that was set by agreement with VASP.", "Holding 4f in the core can leave false steps in formation energy against La and Lu, which keep it in the valence. We haven't measured them in r²SCAN0. A frozen 4f shell overstates the lanthanides' contraction. In our r²SCAN tests against measured cells, insulators' volumes were typically 2% too large with Pr or Nd and 1 to 2% too small with Dy to Tm, against 0.5% too large with Y, La or Lu."], "structure": {"cell": {"a": 4.228, "c": 23.814}, "sites": [["Rb", "3a", 0, 0, 0], ["Tb", "3b", 0, 0, 0.5], ["Se", "6c", 0, 0, 0.2322]], "relaxed_in": "r²SCAN0", "starting_structure": "a measured one from the Crystallography Open Database", "before_relaxation": {"space_group": "R-3m", "cell": {"a": 4.22, "c": 23.631}, "sites": [["Rb", "3a", 0, 0, 0], ["Tb", "3b", 0, 0, 0.5], ["Se", "6c", 0, 0, 0.2327]]}}, "values": {"volume_Å3_per_atom": 30.73, "density_g_per_cm3": 5.44, "formation_energy_eV_per_atom": -2.139, "band_gap_eV": 3.65, "least_direct_gap_eV": 4.49, "magnetic_order_without_4f_moments": "none"}, "measured": ["Measured at 153 K: a = 4.220 Å and c = 23.631 Å (Deng et al., Inorganic Chemistry, 2002; COD 4318775). The relaxed volume is 1.2% larger. In the measured cell, the relaxed fractional coordinates put every atom within 0.02 Å of its measured place."], "notes_on_the_results": {"notes": ["Relaxed RbTbSe₂: space group R-3m, 4 atoms in the primitive cell, 30.73 Å³ per atom, 5.44 g/cm³", "Neighbours: Rb has 6 Se at 3.43 Å [RbSe₆ octahedron, angles 76 to 104°]. Tb has 6 Se at 2.90 Å [TbSe₆ octahedron, angles 86 to 94°]. Se has 3 Tb at 2.90 Å and 3 Rb at 3.43 Å.", "Formation energy: −2.139 eV per atom, from bcc Rb (space group Im-3m), hcp Tb (space group P6_3/mmc, with weak ferromagnetic 5d moments in r²SCAN0) and trigonal Se (space group P3_121).", "Magnetism: no moments. Tb's 4f moment is left out, since its 4f electrons are held in the core.", "r²SCAN had relaxed the crystal to 30.86 Å³ per atom.", "Band gap (r²SCAN0): 3.65 eV, indirect, from Γ to the zone-boundary point k = (0, 0.5, 1). The least direct gap is 4.49 eV, at the zone-boundary point k = (0, 0.5, 1). On this structure r²SCAN's gap is 2.29 eV, and its least direct gap is 3.03 eV. Here k is in the reciprocal axes of the conventional cell."]}, "run_times": {"this_calculation": ["Our DFT code, r²SCAN single point, 4 runs (4 atoms): from 6 s (49 k-points) to 8 s (392 k-points) on 4 vCPUs (AMD EPYC), summing to 28 s.", "Our DFT code, r²SCAN relaxation (4 atoms, 100 k-points, 5 steps): 10 s on 4 vCPUs (AMD EPYC).", "Our DFT code, r²SCAN0 relaxation (4 atoms, 49 k-points, 4 steps): 55 s on 16 vCPUs (Intel Xeon).", "Our DFT code, r²SCAN single point with band energies, 2 runs (4 atoms, 100 k-points): 5 s (bands at 8 k-points) and 6 s (bands at 50 k-points) on 4 vCPUs (AMD EPYC).", "Our DFT code, r²SCAN0 single point (4 atoms, 100 k-points): 13 s on 16 vCPUs (AMD EPYC).", "Together these used 21 vCPU-minutes."]}}